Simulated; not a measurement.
{"formula": "GdCrO3", "space_group": "Pnma", "property": "magnetic ordering temperature, exchange couplings and magnons", "method": {"name": "r²SCAN linear response, with a classical Monte Carlo", "program": "The DFT code and UppASD 6.0.2"}, "notes": ["These values belong to the calculated collinear order, which may well not be the real one, and another order would have others.", "The spins are turned slightly, with all the electrons free to relax, and the energy is mapped on E = −Σ J e·e over pairs of unit vectors, so a positive J favours parallel spins.", "The response leaves out the U with which the crystal was relaxed.", "The model leaves out anisotropy, which can hold a collinear order against a small gain.", "The Curie–Weiss temperature is much rougher than an ordering temperature, and can have the wrong sign where couplings compete.", "A coupling's neighbours are the number of such pairs that an atom of its first site has, on average.", "The remaining notes are on the crystal's structure and ground state.", "In our tests on oxides, the gap in r²SCAN with a U missed measured ones by 0.5 eV on average, and was about as often too wide as too narrow.", "r²SCAN+U can choose the wrong magnetic order, or give one to a crystal that really has none."], "caution": "Some of these results are doubtful; see the notes after them.", "values": {"neel_temperature_K": null, "mean_field_temperature_K": null, "curie_weiss_temperature_K": -78, "model_keeps_the_order": false, "magnon_bandwidth_meV": null, "mean_spins_with_what_they_induce_μB": {"Gd": 6.99, "Cr": 2.92}, "chief_couplings": [{"pair": "Gd–Cr", "distance_Å": 3.09, "neighbours": 2, "spins": "half opposed", "J_meV": -4.19}, {"pair": "Gd–Cr", "distance_Å": 3.22, "neighbours": 2, "spins": "half opposed", "J_meV": -3.09}, {"pair": "Gd–Cr", "distance_Å": 3.35, "neighbours": 2, "spins": "half opposed", "J_meV": -1.32}, {"pair": "Gd–Cr", "distance_Å": 3.64, "neighbours": 2, "spins": "half opposed", "J_meV": -0.29}, {"pair": "Gd–Gd", "distance_Å": 3.73, "neighbours": 2, "spins": "opposed", "J_meV": -0.4}, {"pair": "Cr–Cr", "distance_Å": 3.81, "neighbours": 2, "spins": "opposed", "J_meV": -6.61}, {"pair": "Cr–Cr", "distance_Å": 3.84, "neighbours": 4, "spins": "opposed", "J_meV": -7.15}, {"pair": "Cr–Cr", "distance_Å": 5.54, "neighbours": 2, "spins": "parallel", "J_meV": -0.37}]}, "measured": ["The measured magnetic order of its Cr atoms is antiferromagnetic, at low temperature (quoted by Rajeswaran et al., arXiv:1212.2740, 2012).", "The measured magnetic order of its Gd atoms is antiferromagnetic, incommensurate for Gd and commensurate for Cr, at 1.5 K, by neutron diffraction, on a powder (Manuel et al., Acta Crystallographica Section B: Structural Science, Crystal Engineering and Materials, 2025).", "The measured Néel temperature of its Cr atoms is 170 K, by neutron diffraction, on a powder (Manuel et al., Acta Crystallographica Section B: Structural Science, Crystal Engineering and Materials, 2025).", "A real order can be non-collinear, or repeat over a longer distance than any of the few arrangements that are calculated.", "Measured: Curie-Weiss temperature -20 K (magnetic susceptibility)."], "structure": {"cell": {"a": 5.536, "b": 7.611, "c": 5.311}, "sites": [["Gd", "4c", 0.0607, 0.25, 0.4848], ["Cr", "4a", 0, 0, 0], ["O", "4c", 0.4705, 0.25, 0.597], ["O", "8d", 0.2019, 0.5503, 0.6986]], "relaxed_in": "r²SCAN+U (U = 1 eV on Cr)", "starting_structure": "a measured one from the Crystallography Open Database"}, "ground_state": {"method": "r²SCAN+U", "program": "dft", "energy_above_hull_meV_per_atom": 0, "magnetic_order": "antiferromagnetic", "kind_of_order_is_decided_in_this_method": false}, "notes_on_the_results": {"notes": ["In this calculation it is an insulator.", "All of one atom's couplings add up to: Gd +2.02, Cr +41.0 meV. In such a sum each counts as positive where it favours this order. The model fades them out between 7 and 14 Å, and each sum is of the faded ones, though the chief couplings are given whole. In the model, parallel spins lie 30 meV per spin above this order, with the structure held.", "Cooled in UppASD, the model ends in a spiral or canted state, 0.25 meV per spin below this order. That gain is 2.3% of the cooled state's energy. In that state the Gd–Cr pairs at 3.09 Å that are parallel in this order have a mean cosine of −0.17, and the Gd–Cr pairs at 3.09 Å that are opposed in this order have a mean cosine of −0.16.", "In a classical Monte Carlo (UppASD) the cooled state orders at 109 K, against 157 K in mean field. Since that state isn't the collinear order that was calculated, neither of its temperatures is given as a value. Couplings from small turns may not hold so far from the calculated order, so they suggest only that turning some spins would lower it.", "The response is on a k-mesh of 96 points, with a smearing of 0.05 eV.", "With the same couplings, quantum spins that all had one S would have mean-field and Curie–Weiss temperatures (S + 1)/S times as large as these classical ones. But the model's moments differ in size, and if the real spins do too, no such factor holds.", "For Cr, Mn, Fe and Ni, r²SCAN's couplings are usually too strong (judging by Alaei et al., arXiv:2504.15764). Classical spins order too low, which partly hides that in the temperature.", "The remaining notes are on the crystal's structure and ground state.", "The magnetic order is undecided, since the lowest states are too close to rank with confidence."]}, "run_times": {"this_property": ["r²SCAN single point (20 atoms, 72 k-points, spin-polarised, light settings): 14 s on 16 vCPUs (AMD EPYC).", "r²SCAN single point with exchange couplings (20 atoms, 96 k-points, spin-polarised): 14 min on 16 vCPUs (Intel Xeon).", "UppASD, classical Heisenberg Monte Carlo temperature scan with the model's ground state (8 spins and 1,624 couplings per cell, supercells of some thousands of spins): 3.6 min on 2 vCPUs (Intel Xeon).", "Together these used 4.0 vCPU-hours."]}}